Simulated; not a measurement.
{"formula": "Sr3Ru2O7", "space_group": "Ccce", "property": "vacancy", "of": {"defect": "Ru vacancy", "charge": 0}, "method": {"name": "r²SCAN supercell, relaxed in a fixed cell", "program": "dft", "known_error": "In 25 pure metals the vacancy's energy was 0.3 eV from the measured one on average and up to 1.1 eV off; no alloy or metallic compound was checked, and of magnetic compounds only two oxides, whose O vacancies were 0.3 and 0.9 eV too high."}, "notes": ["It is in a ferromagnetic supercell of 96 atoms that repeats every 11.1 Å.", "In the compound the chemical potential of Ru is at most its element's, and wherever it is lower, the vacancy costs less by as much.", "The remaining notes are on the crystal's structure and ground state.", "Without a U, r²SCAN can turn an insulating oxide or halide with moments into a metal.", "r²SCAN can give a metal moments that are too large, or that the real one lacks, and can choose the wrong order."], "caution": "The crystal's structure or ground state is in some doubt; see the notes after the results.", "structure": {"origin_choice": 2, "cell": {"a": 5.531, "b": 20.583, "c": 5.532}, "sites": [["Sr", "4a", 0, 0.25, 0.25], ["Sr", "8f", 0, 0.0644, 0.25], ["Ru", "8f", 0, 0.6531, 0.25], ["O", "4b", 0, 0.25, 0.75], ["O", "8f", 0, 0.5555, 0.25], ["O", "16i", 0.2144, 0.154, 0.0358]], "relaxed_in": "r²SCAN", "starting_structure": "a calculated one from the Materials Project"}, "values": {"formation_energy_with_its_atom_put_in_its_element_eV": 1.4, "the_same_with_no_atom_moved_eV": 4.68, "element_as": "hcp Ru (space group P6_3/mmc)", "change_of_net_moment_muB": 2.0}, "ground_state": {"method": "r²SCAN", "program": "dft", "energy_above_hull_meV_per_atom": 0, "magnetic_order": "ferromagnetic", "kind_of_order_is_decided_in_this_method": false}, "notes_on_the_results": {"notes": ["Relaxing moves the nearest atoms: 6 O by 0.09 to 0.33 Å outwards. The distances that shorten by 0.4 Å or more, to under 3.6 Å, are 2 Sr–Sr from 3.91 to 3.50 Å.", "A learned potential (PET-OMat) gave DFT its first guess, and found no other low minimum by pushing the atoms around this vacancy. DFT also started from the undistorted crystal, and that gave the form that counts. Also relaxed: the same site from its first guess, 0.04 eV higher (its largest move is O's 0.55 Å and its shortest new contact is O–Sr at 2.45 Å).", "The remaining notes are on the crystal's structure and ground state.", "The magnetic order is undecided, since the lowest states are too close to rank with confidence.", "The ground state leaves out spin–orbit coupling, which is strong on Ru, and can change or remove the moments, and with them the order and any gap."]}, "run_times": {"this_property": ["The learned potential PET-OMat, relaxations of a supercell with a vacancy (95 atoms, 1 defect position): 3.0 min on 16 vCPUs (AMD EPYC).", "r²SCAN relaxation in a fixed cell, 3 runs (16 k-points, spin-polarised): from 4.0 min (95 atoms, 6 steps) to 4.4 min (96 atoms, 5 steps) on 16 vCPUs (AMD EPYC), summing to 13 min.", "r²SCAN single point, 4 runs (spin-polarised): from 16 s (24 atoms, 64 k-points) to 2.5 min (95 atoms, 16 k-points) on 16 vCPUs (AMD EPYC), summing to 6.2 min.", "r²SCAN single point, 2 runs (95 atoms, 135 k-points, spin-polarised): 10 to 11 min each on 32 vCPUs (AMD EPYC).", "Together these used 17 vCPU-hours.", "Its runs, timed or not, include those on the perfect crystal, but not any shared ones behind its element's energy."]}}